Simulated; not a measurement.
{"conductor": "TaP (TaAs type)", "space_group": "I4_1md (109)", "shape": "a free-standing (001) film whose faces are the two unlike sides of one cut, with the upper ending in Ta", "atoms_in_the_bare_cut's_repeat": "Ta4P4", "cover_on_the_upper_face": "F", "nominal_thickness_nm_at_r²SCAN's_lattice": 1.14, "series": ["The (001) films of TaP (TaAs type) whose faces are the two unlike sides of one cut, with the upper ending in Ta, with F on the upper face", "Covers on the 1.14 nm (001) film of TaP (TaAs type) whose faces are the two unlike sides of one cut, with the upper ending in Ta"], "about": "The ballistic conductance counts the channels that are open along the current, with the atoms at rest. It's the most that this perfect periodic structure could pass, with ideal contacts, and isn't a resistivity: a real line conducts far less once it's longer than a mean free path, and roughness can scatter its surface's states most.", "method": "Plane-wave PAW DFT in VASP, in r²SCAN, PBEsol, RPBE and PBEsol+SOC, at 450 eV, with the datasets F, P and Ta_pv, about 13 Å of vacuum and no dipole correction. The structure is r²SCAN's, and in PBEsol and RPBE it's scaled evenly to that method's own bulk volume, without being relaxed again. PBEsol+SOC adds spin–orbit coupling to PBEsol's converged potential, without further self-consistency. The self-consistent run, which gives the work function, has a Gaussian smearing of 0.06 eV, and k-points that span 60 Å or more. In its fixed potential we took the bands and their slopes at 882 k-points in r²SCAN, on a mesh that is 2 times as fine near the Fermi level. Our own script then continued each level linearly across its cell of that mesh, found the chemical potential at 300 K, and averaged the number of open channels over the electrons' energies. The bulk's values are calculated likewise, along the same direction, with our tests' finer mesh and shorter step, which may still leave them a few per cent too high. The nominal thickness is that of a layer that holds the conductor's atoms at the bulk's mean volume for an atom. The adsorption energy is over the bare film and half of a molecule of F2, at 0 K and with no zero-point energy, so a negative one binds. 1 fΩ m² is 10⁻¹⁵ Ω m², and one quantum is 77.5 µS.", "structure_found_by": "It's a flat cut through the crystal. It keeps r²SCAN's bulk lattice along its plane, in the shortest repeat. PBEsol relaxed all its atoms, both as cut and from a shaken start with no symmetry. The shaken one ended no lower, to within 5 meV, so r²SCAN then relaxed the other. Longer repeats and other packings weren't searched, so it needn't be the lowest form, and a real film might reconstruct or break up. One F atom in each repeat was then set on the upper face at 6 places in turn, and the whole film was shaken and relaxed in PBEsol. Those ended up to 0.24 eV apart, and r²SCAN relaxed the lowest, in any symmetry that it nearly had and that cost it no energy. It did the same for the next that was over 0.02 eV higher, and this is the lower of the two. Other coverages, other orders and starts beneath the face weren't tried. The cover has one atom in each repeat of the bare film, or 9.0 per nm². It's perfectly ordered, so it changes the bands but scatters nothing. Its atoms lie 3.3 Å apart, in rows that are 3.3 Å apart and run at 0° to [100] and 90° to [010]. r²SCAN's relaxation has 0.1 eV of smearing, and k-points that span 40 Å or more. With those it also tried a start with parallel moments and one with mixed signs. No moment of 0.1 μB stayed that lowers the cell by 3 meV, so the final runs start with no spin. The bare film, with which it's compared, is magnetic.", "tests": "Our sums gave free electrons' exact conductance within 1% in one, two and three dimensions, but they can miscount at a node or a small gap, usually upwards, unless the mesh there is very fine. Several metals' bulk conductances are within about 1% of those that a second code, our DFT code, gave by another method, and CoSi's and CuAl2's within 3%. A finer mesh moved most tested bulks' by at most about 1%. In seven films, of Cu, Ru, Mo, NiAl, MoP, CoSi and NbAs, a cutoff of 600 eV, 5 Å more vacuum, denser k-points or a finer mesh for the bands moved r²SCAN's conductance by at most 1.1%, its excess energy by 0.4% and its work function by 0.03 eV (0.7%). ", "lab_check": "The conductance hasn't been checked against measurements. The work functions missed our check, on 24 clean faces of ten elements, in films of 1.5 nm or more, against Derry, Kern and Worth's recommended values (as arXiv:1902.07811 quotes them). On average r²SCAN's were 0.28 eV (5.9%) off, PBEsol's 0.20 eV (4.2%) and RPBE's 0.41 eV (8.7%), mostly too low, where our mark was 5%. Their changes between faces were 38 to 43% off, against a mark of 35%, though about 89% had the right sign.", "doubts": ["Some of these results are doubtful; see the notes after them."], "results": {"r²SCAN": {"ballistic_conductance_along": {"[100]": {"in_quanta_of_2e2_over_h_per_nm_of_width": 6.96, "per_area_of_the_cross_section_per_fOhm_m2": 0.473, "the_bulk's_per_fOhm_m2": 0.0484, "over_the_bulk's": 9.79, "over_the_bare_film's": 1.43, "quanta_with_the_chemical_potential_shifted_by_eV": {"-0.2": 8.81, "-0.1": 7.79, "+0.1": 6.34, "+0.2": 4.74}, "conductivity_over_the_bulk's_if_all_states_had_one_lifetime": 8.86}, "[010]": {"in_quanta_of_2e2_over_h_per_nm_of_width": 3.21, "per_area_of_the_cross_section_per_fOhm_m2": 0.218, "the_bulk's_per_fOhm_m2": 0.0484, "over_the_bulk's": 4.51, "over_the_bare_film's": 0.809, "quanta_with_the_chemical_potential_shifted_by_eV": {"-0.2": 4.62, "-0.1": 4.02, "+0.1": 2.24, "+0.2": 1.73}, "conductivity_over_the_bulk's_if_all_states_had_one_lifetime": 2.84}}, "density_of_states_at_the_chemical_potential_per_eV_and_atom_of_the_conductor": 0.312, "the_bulk's_density_of_states": 0.0328, "mean_of_the_two_faces'_work_functions_eV": 5.57, "adsorption_energy_eV_per_atom": -5.11}, "PBEsol": {"lengths_scaled_by": 0.994, "ballistic_conductance_along": {"[100]": {"in_quanta_of_2e2_over_h_per_nm_of_width": 7.25, "per_area_of_the_cross_section_per_fOhm_m2": 0.496, "the_bulk's_per_fOhm_m2": 0.0482, "over_the_bulk's": 10.3, "over_the_bare_film's": 0.705, "quanta_with_the_chemical_potential_shifted_by_eV": {"-0.2": 9.1, "-0.1": 8.52, "+0.1": 6.38, "+0.2": 4.3}, "conductivity_over_the_bulk's_if_all_states_had_one_lifetime": 8.78}, "[010]": {"in_quanta_of_2e2_over_h_per_nm_of_width": 3.62, "per_area_of_the_cross_section_per_fOhm_m2": 0.247, "the_bulk's_per_fOhm_m2": 0.0482, "over_the_bulk's": 5.14, "over_the_bare_film's": 0.557, "quanta_with_the_chemical_potential_shifted_by_eV": {"-0.2": 5.04, "-0.1": 4.4, "+0.1": 2.8, "+0.2": 1.87}, "conductivity_over_the_bulk's_if_all_states_had_one_lifetime": 3.38}}, "density_of_states_at_the_chemical_potential_per_eV_and_atom_of_the_conductor": 0.359, "the_bulk's_density_of_states": 0.0335, "mean_of_the_two_faces'_work_functions_eV": 5.44, "adsorption_energy_eV_per_atom": -4.9}, "RPBE": {"lengths_scaled_by": 1.0073, "ballistic_conductance_along": {"[100]": {"in_quanta_of_2e2_over_h_per_nm_of_width": 6.92, "per_area_of_the_cross_section_per_fOhm_m2": 0.467, "the_bulk's_per_fOhm_m2": 0.0478, "over_the_bulk's": 9.78, "over_the_bare_film's": 0.973, "quanta_with_the_chemical_potential_shifted_by_eV": {"-0.2": 8.97, "-0.1": 7.86, "+0.1": 6.1, "+0.2": 4.03}, "conductivity_over_the_bulk's_if_all_states_had_one_lifetime": 8.65}, "[010]": {"in_quanta_of_2e2_over_h_per_nm_of_width": 3.3, "per_area_of_the_cross_section_per_fOhm_m2": 0.222, "the_bulk's_per_fOhm_m2": 0.0478, "over_the_bulk's": 4.66, "over_the_bare_film's": 0.55, "quanta_with_the_chemical_potential_shifted_by_eV": {"-0.2": 4.69, "-0.1": 4.09, "+0.1": 2.37, "+0.2": 1.62}, "conductivity_over_the_bulk's_if_all_states_had_one_lifetime": 3.02}}, "density_of_states_at_the_chemical_potential_per_eV_and_atom_of_the_conductor": 0.347, "the_bulk's_density_of_states": 0.036, "mean_of_the_two_faces'_work_functions_eV": 5.34, "adsorption_energy_eV_per_atom": -4.6}, "PBEsol+SOC": {"lengths_scaled_by": 0.994, "ballistic_conductance_along": {"[100]": {"in_quanta_of_2e2_over_h_per_nm_of_width": 7.04, "per_area_of_the_cross_section_per_fOhm_m2": 0.482, "the_bulk's_per_fOhm_m2": 0.0333, "over_the_bulk's": 14.5, "over_the_bare_film's": 0.74, "quanta_with_the_chemical_potential_shifted_by_eV": {"-0.2": 8.72, "-0.1": 8.24, "+0.1": 5.93, "+0.2": 4.22}, "conductivity_over_the_bulk's_if_all_states_had_one_lifetime": 15.6}, "[010]": {"in_quanta_of_2e2_over_h_per_nm_of_width": 3.6, "per_area_of_the_cross_section_per_fOhm_m2": 0.246, "the_bulk's_per_fOhm_m2": 0.0333, "over_the_bulk's": 7.4, "over_the_bare_film's": 0.566, "quanta_with_the_chemical_potential_shifted_by_eV": {"-0.2": 4.71, "-0.1": 4.36, "+0.1": 2.47, "+0.2": 1.88}, "conductivity_over_the_bulk's_if_all_states_had_one_lifetime": 6.16}}, "density_of_states_at_the_chemical_potential_per_eV_and_atom_of_the_conductor": 0.376, "the_bulk's_density_of_states": 0.0335}}, "agreement_on_the_conductance_per_area": {"[100]": {"range_across_methods_as_percent_of_their_mean": 6, "it_is": "above the bulk's in every method"}, "[010]": {"range_across_methods_as_percent_of_their_mean": 13, "it_is": "above the bulk's in every method"}}, "inside_the_film": {"about": "In r²SCAN. The shares of the conductance along [100] weigh each state by its projections on the atoms' spheres, which favour d orbitals.", "layers": 8, "spacings_of_the_top_layers_in_the_bulk_and_here_A": [[0.949, 0.967], [1.901, 1.879], [0.949, 0.971]], "the_cover": {"atoms_per_nm2": 9.0, "height_over_the_conductor's_highest_atom_A": 1.43, "bonds_within_1.25_times_its_shortest_A": {"Ta": [2.2, 2.2]}, "percent_of_the_conductance": 2.2}, "percent_of_the_conductance_by_layer_from_the_top": [["Ta", 44.5], ["P", 1.3], ["Ta", 15.9], ["P", 1.8], ["Ta", 12.4], ["P", 1.9], ["Ta", 11.8], ["P", 8.2]]}, "structure_in_r²SCAN": {"repeat_A": [[3.3248, 0.0, 0.0], [0.0, 3.3248, 0.0]], "currents'_directions": {"[100]": [1.0, 0.0, 0.0], "[010]": [0.0, -1.0, 0.0]}, "atoms_A": [["P", 1.707, -0.025, 7.411], ["Ta", 0.044, 1.637, 8.375], ["P", 0.044, -0.025, 10.286], ["Ta", 1.707, 1.637, 11.254], ["P", 0.044, 1.637, 13.156], ["Ta", 1.707, -0.025, 14.128], ["P", 1.707, 1.637, 16.007], ["Ta", 0.044, -0.025, 16.974], ["F", 0.044, 1.637, 18.409]]}, "notes_on_the_results": {"doubts": ["Of the bare film. It has moments in r²SCAN, unlike the bulk in these runs. r²SCAN tends to overestimate a metal's moments, so they may be too large or spurious.", "Of the bare film. The methods differ by over half on the largest moment, which is part of their spread."]}, "run_times": ["r²SCAN relaxation of a bulk crystal, in VASP, 2 runs (4 atoms): 54 to 181 s each on 16 vCPUs (AMD EPYC, Intel Xeon).", "r²SCAN bands of a bulk crystal, in VASP (4 atoms): 4,726 s on 32 vCPUs (Intel Xeon).", "PBEsol relaxation of a bulk crystal, in VASP, 2 runs (4 atoms): 17 to 97 s each on 16 vCPUs (AMD EPYC).", "PBEsol bands of a bulk crystal, in VASP (4 atoms): 1,688 s on 32 vCPUs (Intel Xeon).", "RPBE relaxation of a bulk crystal, in VASP, 2 runs (4 atoms): 16 to 93 s each on 16 vCPUs (AMD EPYC, Intel Xeon).", "RPBE bands of a bulk crystal, in VASP (4 atoms): 1,651 s on 32 vCPUs (Intel Xeon).", "PBEsol bands with spin–orbit coupling of a bulk crystal, in VASP (4 atoms): 15,539 s on 32 vCPUs (Intel Xeon).", "PBEsol relaxation of a film, in VASP, 10 runs (8 to 9 atoms): 50 to 1,100 s each on 16 vCPUs (AMD EPYC, Intel Xeon).", "r²SCAN relaxation of a film, in VASP, 4 runs (8 to 9 atoms): 774 to 979 s each on 16 vCPUs (AMD EPYC).", "r²SCAN single point of a film, in VASP, 8 runs (8 to 9 atoms): 507 to 2,929 s each on 16 vCPUs (AMD EPYC, Intel Xeon).", "r²SCAN bands of a film, in VASP, 2 runs (8 to 9 atoms): 2,703 to 3,509 s each on 16 vCPUs (AMD EPYC).", "r²SCAN single point of a bulk crystal, in VASP (4 atoms): 94 s on 16 vCPUs (AMD EPYC).", "PBEsol bands of a film, in VASP, 2 runs (8 to 9 atoms): 1,410 to 2,070 s each on 16 vCPUs (AMD EPYC).", "PBEsol single point of a film, in VASP, 2 runs (8 atoms): 493 to 812 s each on 16 vCPUs (AMD EPYC).", "PBEsol single point of a bulk crystal, in VASP (4 atoms): 56 s on 16 vCPUs (Intel Xeon).", "RPBE bands of a film, in VASP, 2 runs (8 to 9 atoms): 877 to 1,418 s each on 16 vCPUs (AMD EPYC).", "RPBE single point of a film, in VASP, 2 runs (8 atoms): 237 to 303 s each on 16 vCPUs (AMD EPYC, Intel Xeon).", "RPBE single point of a bulk crystal, in VASP (4 atoms): 102 s on 16 vCPUs (AMD EPYC).", "PBEsol bands with spin–orbit coupling of a film, in VASP, 2 runs (8 to 9 atoms): 1,782 to 6,667 s each on 16 vCPUs (AMD EPYC, Intel Xeon).", "PBEsol relaxation of a film, in VASP, which ended unfinished, 2 runs (9 atoms): 1,132 to 1,670 s each on 16 vCPUs (AMD EPYC, Intel Xeon).", "r²SCAN relaxation of a molecule, in VASP, 2 runs (2 atoms): 22 to 31 s each on 16 vCPUs (AMD EPYC).", "r²SCAN single point of a molecule, in VASP (2 atoms): 42 s on 16 vCPUs (AMD EPYC).", "PBEsol relaxation of a molecule, in VASP, 2 runs (2 atoms): 6 to 47 s each on 16 vCPUs (AMD EPYC).", "PBEsol single point of a molecule, in VASP (2 atoms): 12 s on 16 vCPUs (AMD EPYC).", "RPBE relaxation of a molecule, in VASP, 2 runs (2 atoms): 8 to 17 s each on 16 vCPUs (AMD EPYC).", "RPBE single point of a molecule, in VASP (2 atoms): 12 s on 16 vCPUs (AMD EPYC)."]}